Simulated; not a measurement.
{"formula": "LaCrFeP2", "space_group": "I-4m2", "property": "magnetocrystalline anisotropy and orbital moments", "method": {"name": "r²SCAN with spin–orbit coupling, in the projected form, by second variation, summed by tetrahedra", "program": "dft", "known_error": "On 20 ferromagnetic metals in our tests, given their measured structures and orders, it had the measured easy direction for 16 and the anisotropy constant within a factor of two for 10, but another order can reverse its sign. r²SCAN has no unique form for spins that can tilt. On 60 random magnets with small cells, in the DFT code but with smearing, older PAW data and coarser k-meshes, the spin–orbit part in its multicollinear form, which we trust less, differed from the projected form's by a median of 21%, and had the other sign for 6. In the projected form, second variation came within 10% of self-consistent runs for 56 of the 58 of those that had both."}, "notes": ["The anisotropy field is 2K/M, the magnetic hardness is √(K/μ₀M²), and the bound on the energy product is for a coercivity as large as that field.", "The anisotropy is for 0 K, and includes the dipolar energy. We haven't tested the orbital moments against measurements.", "The remaining notes are on the crystal's structure and ground state.", "r²SCAN puts the magnetic metals Cr, Fe and Co too low in energy beside many of their compounds, so one that has been made can seem unstable, most of all where that element is among its competing phases.", "r²SCAN can give a metal moments that are too large, or that the real one lacks, and can choose the wrong order."], "structure": {"cell": {"a": 3.752, "c": 12.025}, "sites": [["La", "2a", 0, 0, 0], ["Cr", "2c", 0, 0.5, 0.25], ["Fe", "2d", 0, 0.5, 0.75], ["P", "4e", 0, 0, 0.3602]], "relaxed_in": "r²SCAN", "starting_structure": "a calculated one from the Alexandria database"}, "values": {"anisotropy_constant_MJ_per_m3": 1.79, "anisotropy_energy_meV_per_magnetic_atom": 0.47, "easy_axis": "c", "direction_is_clear_of_the_k_point_error": true, "anisotropy_field_T": 8.8, "magnetic_hardness_parameter": 2.95, "bound_on_the_energy_product_kJ_per_m3": 52, "spin_magnetisation_T": 0.51, "orbital_moments_μB": {"spins along c": {"Cr": 0.0, "Fe": 0.05}, "spins along a": {"Cr": 0.006, "Fe": 0.051}}}, "ground_state": {"method": "r²SCAN", "program": "dft", "energy_above_hull_meV_per_atom": 125, "magnetic_order": "ferromagnetic"}, "notes_on_the_results": {"notes": ["Spin–orbit coupling is added to the collinear state by second variation. In r²SCAN the spin moments within atomic spheres are Cr 1.88, Fe 1.73, P −0.08 μB. The magnetic atoms are taken to be those of Cr and Fe.", "The easy axis is c. Spins at right angles to it, along a, cost 0.47 meV per magnetic atom more, so K = 1.79 MJ/m³, to within about 0.03 from the k-points and how they are summed.", "In meV per magnetic atom, the energy along a less that along c is made of +0.50 from spin–orbit coupling in second variation with smearing, +0.01 from removing the smearing and −0.04 from the dipolar fields between the atoms (without a sample's shape). Half the change in each element's spin–orbit energy is La +0.14, Cr +0.14, Fe +0.22, P +0.00. That splits what two elements cause together equally between them, and would add up to the first part if second order were exact.", "Orbital moments are means over a site's atoms, projected on orthogonalised (Löwdin) atomic orbitals, in second variation, and positive where parallel to the atom's spin.", "The dipolar part is summed over the spin density of the run without spin–orbit coupling. It leaves out each atom's field on itself, taking an atom to be all the points that lie nearest to it.", "In its projected form, r²SCAN sees the spin density only along the direction that is being tested, so a tilt of the spins away from that direction has no exchange field.", "The finest k-mesh has 4,096 points. The directions' energies are summed on it by tetrahedra, which have no smearing but converge more slowly with the k-mesh. The density, the spin and orbital moments and the elements' shares have a Gaussian smearing of 0.1 eV. The PAW data and the cutoff, of 561 eV, are the defaults of the DFT code."]}, "run_times": {"this_property": ["r²SCAN single point (5 atoms, 512 k-points, spin-polarised): 26 s on 4 vCPUs (Intel Xeon).", "NumPy and SciPy, dipolar sum over the spin density: 3 s on 4 vCPUs (Intel Xeon).", "r²SCAN single point with force-theorem magnetic anisotropy, continued from the converged state, 2 runs (5 atoms, 512 k-points, spin-polarised): 44 s and 2.2 min (4,096-point k-mesh for the non-self-consistent bands) on 4 vCPUs (Intel Xeon).", "Together these used 14 vCPU-minutes."]}}